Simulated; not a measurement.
{"formula": "K4GdNp3O12", "space_group": "C2/m", "property": "electric field gradients and quadrupole couplings", "method": {"name": "r²SCAN+U (U = 1 eV on Np)", "program": "dft", "known_error": "In our tests on 74 crystals, none a known magnet or with a U, 83 quadrupole couplings lay typically 10% from the measured ones, but small ones can be far off, and in four salts with nearly degenerate d orbitals Fe's Mössbauer splittings were mostly 1.6 to 3 times too large."}, "notes": ["The gradients are for atoms at rest. Vzz is the tensor's principal value of largest size. A coupling is the size of eQVzz/h, for the isotope's tabulated quadrupole moment Q (Stone, IAEA, INDC(NDS)-0833, 2021). A site's number counts its element's sites in the structure's order.", "Spin–orbit coupling is left out, which can move the gradients at and beside Gd and Np. In our tests it moved some heavy elements' by next to nothing, and Bi's in Bi₂Se₃ by over half.", "The gradient at Gd is less sure than the known error says: in our tests on three metals, Gd's was 0.4 to 1.6 times the measured one.", "The gradients are those of the magnetic state, whose order, uneven filling of the orbitals or slight distortion can give a site a gradient or an asymmetry that the structure's symmetry forbids. Where it makes a site's atoms differ, the largest is given. An NQR line leaves out the hyperfine field of that order, which would split it.", "The remaining notes are on the crystal's structure and ground state.", "One compound that might be among its lowest competing phases, GdNp₅O₁₂ (structure by analogy, space group C2/m, with 18 atoms in its primitive cell), went uncalculated, so the energy above the hull may be too low.", "The ground state's moments on neptunium are the spins alone, without the orbital moments that spin–orbit coupling brings. The real moments on neptunium, and their order, may be quite different, or they may vanish.", "With spin–orbit coupling a gap in r²SCAN+U is usually too narrow, so it needn't be nearer the real one than the gap without.", "r²SCAN+U can choose the wrong magnetic order, or give one to a crystal that really has none.", "With a U, an order of the f orbitals can distort a crystal far more than it really does."], "caution": "Some of these results are doubtful; see the notes after them.", "structure": {"cell": {"a": 12.087, "b": 8.583, "c": 8.553, "beta": 134.83}, "sites": [["K", "4e", 0.25, 0.25, 0], ["K", "4f", 0.25, 0.25, 0.5], ["Gd", "2a", 0, 0, 0], ["Np", "2b", 0, 0.5, 0], ["Np", "2c", 0, 0, 0.5], ["Np", "2d", 0, 0.5, 0.5], ["O", "4g", 0, 0.2665, 0], ["O", "4h", 0, 0.2611, 0.5], ["O", "4i", 0.0028, 0, 0.2715], ["O", "4i", 0.2589, 0, 0.7659], ["O", "4i", 0.2661, 0, 0.2619], ["O", "4i", 0.4941, 0, 0.7453]], "relaxed_in": "r²SCAN+U (U = 1 eV on Np)", "starting_structure": "a guess, made by putting other elements into another crystal's structure, and relaxing or resizing it with learned potentials"}, "values": {"sites": {"K1": {"Vzz_1e21_V_per_m2": 0.63, "asymmetry": 0.4, "Vzz_axis": "at 78° to its shortest bond (to O)", "isotope": "39K", "quadrupole_coupling_size_MHz": 0.924, "highest_NQR_line_MHz": 0.474}, "K2": {"Vzz_1e21_V_per_m2": -0.67, "asymmetry": 0.77, "Vzz_axis": "towards a neighbouring O", "isotope": "39K", "quadrupole_coupling_size_MHz": 0.975, "highest_NQR_line_MHz": 0.534}, "Gd": {"Vzz_1e21_V_per_m2": 2.29, "asymmetry": 0.46, "isotope": "155Gd", "quadrupole_coupling_size_MHz": 70.4, "highest_NQR_line_MHz": 36.4}, "Np1": {"Vzz_1e21_V_per_m2": null}, "Np2": {"Vzz_1e21_V_per_m2": null}, "Np3": {"Vzz_1e21_V_per_m2": null}, "O1": {"Vzz_1e21_V_per_m2": 2.91, "asymmetry": 0.24, "isotope": "17O", "quadrupole_coupling_size_MHz": 1.8, "highest_NQR_line_MHz": 0.534}, "O2": {"Vzz_1e21_V_per_m2": 3.27, "asymmetry": 0.22, "isotope": "17O", "quadrupole_coupling_size_MHz": 2.02, "highest_NQR_line_MHz": 0.601}, "O3": {"Vzz_1e21_V_per_m2": 2.01, "asymmetry": 0.14, "isotope": "17O", "quadrupole_coupling_size_MHz": 1.24, "highest_NQR_line_MHz": 0.372}, "O4": {"Vzz_1e21_V_per_m2": 3.37, "asymmetry": 0.05, "isotope": "17O", "quadrupole_coupling_size_MHz": 2.09, "highest_NQR_line_MHz": 0.626}, "O5": {"Vzz_1e21_V_per_m2": 2.84, "asymmetry": 0.37, "isotope": "17O", "quadrupole_coupling_size_MHz": 1.76, "highest_NQR_line_MHz": 0.514}, "O6": {"Vzz_1e21_V_per_m2": 3.94, "asymmetry": 0.04, "isotope": "17O", "quadrupole_coupling_size_MHz": 2.44, "highest_NQR_line_MHz": 0.731}}}, "ground_state": {"method": "r²SCAN+U", "program": "dft", "energy_above_hull_meV_per_atom": 1, "magnetic_order": "ferrimagnetic", "kind_of_order_is_decided_in_this_method": false}, "notes_on_the_results": {"notes": ["In 10²¹ V/m², Vzz comes out as +9.24 (asymmetry 0.52) at Np1, +8.06 (asymmetry 0.43) at Np2 and +7.98 (asymmetry 0.74) at Np3. That isn't given as a value, since the f shell may be partly filled, and this calculation can't be relied on for which of its orbitals are filled.", "The remaining notes are on the crystal's structure and ground state.", "The crystal's relaxation began in space group Im-3m with 20 atoms in the primitive cell, and didn't keep that symmetry.", "The magnetic order is undecided, since the lowest states are too close to rank with confidence.", "The electrons with a U may settle in several states, and this is the lowest that a search found in this cell."]}, "run_times": {"this_property": ["r²SCAN+U single point with electric field gradients (20 atoms, 144 k-points, spin-polarised): 1.8 min on 16 vCPUs (Intel Xeon)."]}}